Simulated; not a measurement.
{"formula": "La3Cu2Si4", "space_group": "C2/m", "property": "electric field gradients and quadrupole couplings", "method": {"name": "r²SCAN", "program": "dft", "known_error": "In our tests on 74 crystals, 83 quadrupole couplings of various elements lay typically 10% from the measured ones, and within 25% four times in five, though small ones can be far off."}, "notes": ["The gradients are for atoms at rest. Vzz is the tensor's principal value of largest size. A coupling is the size of eQVzz/h, for the isotope's tabulated quadrupole moment Q (Stone, IAEA, INDC(NDS)-0833, 2021). A site's number counts its element's sites in the structure's order."], "caution": "Some of these results are doubtful; see the notes after them.", "values": {"sites": {"La1": {"Vzz_1e21_V_per_m2": -1.97, "asymmetry": 0.72, "isotope": "139La", "quadrupole_coupling_size_MHz": 9.81, "highest_NQR_line_MHz": 1.99}, "La2": {"Vzz_1e21_V_per_m2": -2.31, "asymmetry": 0.03, "isotope": "139La", "quadrupole_coupling_size_MHz": 11.5, "highest_NQR_line_MHz": 2.46}, "Cu": {"Vzz_1e21_V_per_m2": 5.78, "asymmetry": 0.22, "Vzz_axis": "at 88° to its shortest bond (to Si)", "isotope": "63Cu", "quadrupole_coupling_size_MHz": 30.8, "highest_NQR_line_MHz": 15.5}, "Si1": {"Vzz_1e21_V_per_m2": 2.48, "asymmetry": 0.27}, "Si2": {"Vzz_1e21_V_per_m2": 3.5, "asymmetry": 0.41}}}, "structure": {"cell": {"a": 11.285, "b": 4.139, "c": 8.352, "beta": 97.56}, "sites": [["La", "2a", 0, 0, 0], ["La", "4i", 0.3378, 0, 0.3332], ["Cu", "4i", 0.3894, 0, 0.7193], ["Si", "4i", 0.0587, 0, 0.3874], ["Si", "4i", 0.2818, 0, 0.94]], "relaxed_in": "r²SCAN", "starting_structure": "a calculated one from the Alexandria database"}, "ground_state": {"method": "r²SCAN", "program": "dft", "energy_above_hull_meV_per_atom": 0, "magnetic_order": "none"}, "notes_on_the_results": {"notes": ["By Löwdin's projections, Cu's d orbitals hold 9.68 electrons, and dxy + dx²−y² − (dxz + dyz)/2 − dz² is −0.06, with z along the axis of Vzz. These counts move charge from anions to cations, so they compare only between sites with like neighbours, and to about 0.03 electron. A positive imbalance makes Vzz more positive, but uneven p orbitals, which aren't counted, often outweigh it.", "At La1, La2, Si1 and Si2, a coarser mesh of k-points may change the gradient by up to a quarter, or by 0.04 × 10²¹ V/m² where it is small."]}, "run_times": {"this_property": ["r²SCAN single point with electric field gradients, 2 runs (9 atoms): 17 s (2,160 k-points) and 18 s (1,024 k-points) on 16 vCPUs (AMD EPYC).", "r²SCAN single point (9 atoms, 480 k-points): 15 s on 16 vCPUs (AMD EPYC).", "Together these used 13 vCPU-minutes."]}}